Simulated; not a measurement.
{"formula": "Co2Ge3Se3", "space_group": "R-3", "property": "band gap under pressure", "method": {"name": "r²SCAN, from cells of slightly less and more volume with the shape and atoms relaxed, at 0 K", "program": "dft", "known_error": "In our tests of r²SCAN on nine mostly stiff crystals without moments, the gap's dE/d ln V was on average 1.0 eV from the measured one and its dE/dP 7 meV per GPa, though a soft crystal's error per GPa can be many times that."}, "caution": "Some of these results are doubtful; see the notes after them.", "values": {"gap_slope_with_pressure_meV_per_GPa": null, "gap_slope_with_log_volume_eV": null, "least_direct_gap_slope_with_log_volume_eV": -2.17, "hydrostatic_bulk_modulus_GPa": 107}, "structure": {"cell": {"a": 11.719, "c": 14.382}, "sites": [["Co", "6c", 0, 0, 0.2499], ["Co", "18f", 0.0009, 0.5001, 0.2517], ["Ge", "18f", 0.0039, 0.167, 0.8396], ["Ge", "18f", 0.0575, 0.7864, 0.4433], ["Se", "18f", 0.0186, 0.1803, 0.3344], ["Se", "18f", 0.0541, 0.601, 0.6006]], "relaxed_in": "r²SCAN", "starting_structure": "a measured one from the Crystallography Open Database"}, "ground_state": {"method": "r²SCAN", "program": "dft", "energy_above_hull_meV_per_atom": 0, "band_gap_eV": 0.74, "magnetic_order": "none"}, "notes_on_the_results": {"notes": ["With 2% less and more volume (steps of 0.02 in ln V), and the shape and atoms relaxed, the pressure changes by +2.23 and −2.03 GPa, which is a bulk modulus of 107 GPa. Each 1% of volume changes a by 0.34% and c by 0.32%.", "The r²SCAN gap changes by +8 meV when squeezed and by −34 meV when stretched. Those make no single slope, as the bottom of the conduction bands moves to another k-point when stretched. The squeezed side alone gives a dE/d ln V of −0.39 eV and the stretched side −1.71, and neither counts as a result.", "The least direct gap changes by +45 meV when squeezed and by −42 meV when stretched, so its dE/d ln V is −2.17 eV and its dE/dP is 20.3 meV per GPa.", "The remaining notes are on the crystal's structure and ground state.", "An atom of Co has a shortest bond of 2.35 Å, against 2.10 in the starting structure.", "The crystal's relaxation began in space group R3 with 32 atoms in the primitive cell, and ended within 0.03 Å of the higher symmetry of space group R-3.", "At its size, the gap in r²SCAN is typically 20 to 40% too narrow, by our tests, and can be under half the real one."]}, "run_times": {"this_property": ["r²SCAN relaxation in a fixed cell, 5 runs (32 atoms, 81 k-points): from 26 s (1 step) to 75 s (3 steps) on 16 vCPUs (AMD EPYC), summing to 4.0 min.", "r²SCAN single point with band energies, 3 runs (32 atoms, 54 k-points): from 13 s to 19 s (both of those: bands at 9 k-points) on 16 vCPUs (AMD EPYC), summing to 51 s.", "Together these used 77 vCPU-minutes."]}}